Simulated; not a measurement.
{"formula": "CuInO2", "space_group": "R-3m", "property": "point defect", "of": {"defect": "In vacancy"}, "method": {"name": "HSE06 supercell at one k-point, with the atoms held where r²SCAN left them after a search in PBEsol, and corrected for its size", "program": "VASP 6.6.1, with our DFT code for the band gap and the permittivities, and pydefect 0.10.1 for the correction", "known_error": "This sort of defect wasn't checked systematically, but donors' levels deeper than 0.1 eV were 0.3 eV from measured ones on average, and anion vacancies' 0.5 eV; it binds localised holes less deeply than our study in r²SCAN, by up to 2 eV in the widest gaps."}, "notes": ["Charges from +1 to −3 were calculated, in a supercell of 64 atoms whose images lie 9.6 Å apart. There, at one mean-value k-point, away from Γ, VASP relaxed 23 defect structures with PBEsol, and then, with r²SCAN, the best at each charge that the defect held. A relaxation stops, often at its first step in the second functional, once it is predicted to gain under 4 meV more in the first or 8 meV in the second, and that gain is counted. One that runs out of steps may have up to 50 meV left. The size correction (after Kumagai and Oba) uses a static permittivity of 6.7 to 9.0 by axis.", "At a charge of −1 or above, the vacancy's holes can bond the anions around it in many ways. So further starting structures brought those anions together, or moved one towards the empty site. The most promising new structures, if any, were also relaxed in r²SCAN, and count where it finds them clearly lower. A still lower one isn't ruled out.", "The remaining notes are on the crystal's structure and ground state.", "r²SCAN binds monovalent Cu in oxides too weakly against divalent Cu and the metal, by about 0.1 eV for each Cu atom in our test against measurement. So it makes Cu₂O unstable against CuO and Cu, though the real one is stable.", "r²SCAN puts Cu's and Ag's filled d levels too high, so such a compound's gap is typically 0.8 to 1.5 eV too narrow, and can close."], "caution": "Some of these results are doubtful; see the notes after them.", "values": {"host_band_gap_eV": 1.69, "stable_charges": null, "transition_levels": [{"charges": "0/-1", "above_valence_band_eV": null, "below_conduction_band_eV": null}, {"charges": "-1/-2", "above_valence_band_eV": null, "below_conduction_band_eV": null}, {"charges": "-2/-3", "above_valence_band_eV": 1.1, "below_conduction_band_eV": 0.59}]}, "structure": {"cell": {"a": 3.307, "c": 17.318}, "sites": [["Cu", "3a", 0, 0, 0], ["In", "3b", 0, 0, 0.5], ["O", "6c", 0, 0, 0.1056]], "relaxed_in": "r²SCAN", "starting_structure": "a measured one from the Crystallography Open Database"}, "ground_state": {"method": "r²SCAN", "program": "our DFT code", "energy_above_hull_meV_per_atom": 21, "magnetic_order": "none"}, "notes_on_the_results": {"notes": ["VASP then ran HSE06 on three of the defect's structures and on the perfect cell, with the atoms held. Those are the states that were stable in r²SCAN or might become so, and the hybrid hasn't tested any other charge. The valence-band top is the perfect cell's highest level, moved by r²SCAN's step from its k-point to the true top, and the gap of 1.7 eV is HSE06's by our DFT code.", "As the Fermi level rises through the gap, the defect's charge seems to go from 0 to −1, then −2, then −3. (0/−1) isn't settled: at a charge of 0, a further hole may well be held like the one before it, but this method can't show by how much. (−1/−2) isn't settled: at a charge of −1, a further hole may well be held like the one before it, but this method can't show by how much. (−2/−3) lies 1.10 eV above the valence-band top and 0.59 eV below the conduction-band bottom. It isn't known whether the defect can turn positive.", "Counting from the valence-band top, the study from r²SCAN's energies, in the same gap, has (0/−1) not settled; (−1/−2) not settled; (−2/−3) at 1.30 eV. That study's energy at a charge of −2 isn't plain r²SCAN's, whose self-interaction tends to spread a carrier. The trapped hole's energy is taken from its orbital, as calculated in the same structure without that carrier. Not all of that study's levels are settled.", "At a charge of −3, its 6 nearest O (at first 2.18 Å away) move about 0.25 Å outwards. At a charge of −2, with one unpaired electron and 37% of the atoms' spin on one Cu, its 6 nearest O (at first 2.18 Å away) move about 0.25 Å outwards.", "With self-interaction taken out, the study in r²SCAN traps a hole 1.30 eV from the valence-band top, at a charge of −2. Methods can differ by half an eV or more on such a carrier, even on one structure.", "These further numbers aren't settled. Another state at a charge of −2 isn't counted, since a carrier has a wide orbital, which in so small a cell gains too much by exchange with itself. If it is counted, then by HSE06's own states, at −2 and −3, (−2/−3) lies 0.50 eV below the conduction-band bottom. The energy of so spread a hole depends on the cell. At its one k-point, the perfect crystal's highest filled level lies 0.05 eV below the valence-band top, and the hole gains up to 0.15 eV by exchange with itself."]}, "run_times": {"this_property": ["Our DFT code, r²SCAN single point (4 atoms, 196 k-points): 5 s on 4 vCPUs (AMD EPYC).", "Our DFT code, HSE06 single point with band energies (4 atoms, 256 k-points, bands at 2 k-points): 20 s on 16 vCPUs (AMD EPYC).", "Our DFT code, r²SCAN single point with band energies (4 atoms, 432 k-points, bands at 4 k-points): 5 s on 4 vCPUs (AMD EPYC).", "Our DFT code, r²SCAN DFPT Γ-point phonons, permittivity and Born charges with their ground state (4 atoms, 500 k-points, further k-points of its own for the field's response): 23 s on 16 vCPUs (AMD EPYC).", "pydefect, finite-size charge corrections, 34 runs: 2 to 5 s each on 4 vCPUs, summing to 91 s.", "Its runs, timed or not, include those on the perfect crystal, and the semilocal search for the defect's structures."]}}